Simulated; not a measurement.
{"material": "amorphous Si₇₁Sr₁₅Al₁₄ oxynitride with 50% N", "family": "silicate glasses and oxynitrides", "design": {"base": "Si", "second": "Al", "second_percent": 14, "third": "Sr", "third_percent": 15, "fourth": null, "fourth_percent": 0, "nitrogen": 50}, "nominal_atomic_percent": {"Al": 5.78, "N": 29.37, "O": 29.37, "Si": 29.29, "Sr": 6.19}, "method": "One cell of this glass, which learned potentials quenched from the melt and DFT then relaxed. One cell's values scatter about the glass's. Springs kept the hot anions from pairing. So fast a quench leaves more disorder than a real glass has, and the composition may really crystallise or unmix. VASP then calculated the cells in r²SCAN+rVV10 at one k-point, without spin. A cell counts as relaxed if no force is over 0.15 eV/Å. A learned potential proposes how the ions follow a strain or a field, and directions in which it slides are pinned. That can leave one cell's modulus a fifth too high. The moduli are Voigt's averages, an upper bound. Neighbours are counted within 1.32 times the cation's usual distance to its three nearest anions, and their means are over the cations. The mean bond length averages each kind of bond's median. The formation energy is from the elements' crystals and molecules, whose runs had their own cutoff and k-meshes, with no correction. The electrons' responses are plain r²SCAN's. The spectrum is of independent electrons on a finer mesh, with the empty bands raised by HSE06's shift. Tauc's line is fitted where α is 30,000 to 200,000 per cm, and no gap is given where it ends well below the cells' lowest transitions. The index is at 633 nm, from ε∞ in a finite field, with that spectrum's dispersion.", "check_against_measurements": {"summary": "Against measurements on dense films and bulk glasses of oxides and oxynitrides, this method's mean error, and its root-mean-square error in a change, were: density 1% low and 5% (45 cases); Young's modulus 18% low and 21% (29 cases); index 1% high and 3% (34 cases); dielectric constant κ 3% low and 37% (76 cases); Tauc gap 13% low and 23% (31 cases, and 1 with no value). Over amorphous materials of all sorts, they were 1% high and 2% for 50 bond lengths, and 1% high and 13% for 53 coordination numbers. No formation energy or thermal conductivity was compared.", "properties": {"density": {"bar": "met", "least_change_taken_as_resolved": "12%"}, "Young's modulus": {"bar": "missed, with an error in a change of 21% (23% among films), against a bar of 11% and 64% for predicting no change", "least_change_taken_as_resolved": "26%"}, "refractive index": {"bar": "missed, with an error in a change of 4.1% among films, against a bar of 3.5% and 19% for predicting no change", "least_change_taken_as_resolved": "7%"}, "dielectric constant κ": {"bar": "missed, with an error in a change of 37% (45% among films), against a bar of 15% and 90% for predicting no change", "least_change_taken_as_resolved": "45%"}, "Tauc gap": {"bar": "missed, with an error in a change of 23%, against a bar of 9% and 39% for predicting no change", "least_change_taken_as_resolved": "26%"}, "mean bond length": {"bar": "missed, with an error in a change of 2.7% among films, against a bar of 2% and 22% for predicting no change", "least_change_taken_as_resolved": "4%"}, "mean coordination number": {"bar": "missed, with an error in a change of 13% (15% among films), against a bar of 10% and 69% for predicting no change", "least_change_taken_as_resolved": "17%"}}}, "atoms_in_the_cell": {"Al": 6, "N": 30, "O": 30, "Si": 30, "Sr": 6}, "density_g_per_cm3": 3.068, "youngs_modulus_gpa": 117.012, "mean_coordination": 4.524, "mean_bond_length_angstrom": 1.958, "formation_energy_ev_per_atom": -2.071, "static_dielectric_constant": 7.705, "refractive_index": 1.779, "tauc_gap_ev": 5.114, "bulk_modulus_gpa": 79.849, "shear_modulus_gpa": 46.59, "electronic_dielectric_constant": 3.094, "hse06_gap_between_levels_at_gamma_ev": 4.049, "failures": [], "structure_from_the_learned_potential": {"cubic_cell_side_angstrom": 10.966, "positions_angstrom": {"Al": [[8.389, 6.829, 1.437], [10.389, 3.513, 8.592], [9.649, 8.695, 10.463], [2.786, 6.702, 2.922], [7.406, 0.723, 10.401], [6.666, 9.442, 0.223]], "N": [[2.608, 2.779, 3.504], [10.251, 2.947, 2.007], [7.952, 3.67, 0.51], [8.349, 8.783, 0.92], [6.397, 2.035, 9.706], [5.298, 3.374, 0.995], [7.068, 10.091, 9.582], [7.545, 2.033, 2.543], [8.621, 4.137, 8.809], [5.417, 6.295, 0.785], [0.802, 7.922, 2.849], [0.585, 10.066, 4.818], [2.043, 0.176, 8.7], [1.985, 9.67, 0.412], [10.703, 10.107, 9.893], [4.811, 7.137, 8.754], [10.428, 1.578, 8.562], [0.789, 1.398, 0.155], [10.958, 6.127, 5.059], [5.215, 1.471, 3.147], [9.005, 1.163, 0.123], [4.554, 9.769, 8.157], [6.898, 8.458, 7.329], [4.987, 9.054, 0.937], [6.066, 4.711, 9.577], [10.653, 4.044, 10.379], [1.038, 1.396, 6.291], [2.99, 0.394, 1.887], [7.006, 7.557, 2.647], [2.056, 8.377, 8.95]], "O": [[6.616, 0.449, 7.368], [2.815, 6.26, 4.653], [8.811, 4.421, 5.686], [0.042, 7.706, 0.161], [3.153, 8.107, 6.62], [9.409, 9.481, 6.901], [1.616, 2.998, 8.385], [3.065, 0.414, 4.594], [5.125, 6.707, 6.013], [1.208, 5.298, 2.874], [9.126, 6.909, 6.664], [6.906, 5.773, 7.352], [2.877, 5.586, 7.155], [9.108, 7.916, 9.02], [3.511, 5.144, 10.207], [8.71, 6.095, 10.904], [3.529, 5.04, 2.334], [10.839, 4.829, 7.401], [0.222, 10.537, 2.216], [4.327, 7.526, 3.08], [6.565, 0.162, 0.968], [1.804, 3.64, 0.991], [4.053, 0.184, 10.409], [5.929, 4.448, 3.084], [9.393, 9.059, 3.524], [7.174, 10.246, 3.288], [9.517, 6.267, 2.667], [4.345, 1.528, 8.116], [6.453, 3.158, 7.287], [2.486, 7.058, 1.136]], "Si": [[0.275, 3.044, 0.698], [3.575, 8.327, 8.227], [6.048, 2.875, 2.535], [1.105, 1.502, 7.979], [10.367, 0.81, 10.145], [10.947, 6.333, 3.423], [8.994, 4.577, 10.439], [5.378, 7.679, 1.901], [5.991, 1.82, 8.084], [8.64, 8.224, 7.527], [5.924, 7.049, 7.425], [5.023, 4.921, 1.701], [8.018, 8.979, 2.644], [7.103, 4.414, 8.21], [2.209, 4.018, 2.508], [6.312, 9.895, 8.112], [1.274, 8.072, 1.118], [6.616, 0.593, 2.55], [3.469, 6.581, 6.062], [1.367, 0.203, 1.244], [3.712, 10.192, 0.758], [9.881, 5.48, 6.191], [3.475, 1.352, 3.267], [3.746, 0.142, 8.772], [4.895, 5.905, 10.023], [1.377, 9.763, 9.618], [8.817, 2.418, 1.382], [6.473, 3.444, 10.665], [0.032, 9.404, 3.393], [1.586, 0.321, 5.209]], "Sr": [[0.571, 8.195, 6.517], [3.288, 2.772, 10.229], [9.309, 0.721, 6.307], [7.208, 5.85, 4.687], [1.722, 3.99, 5.835], [1.424, 5.876, 9.453]]}}, "structure_relaxed_by_dft": {"cubic_cell_side_angstrom": 10.957, "positions_angstrom": {"Al": [[8.361, 6.828, 1.438], [10.397, 3.512, 8.589], [9.634, 8.672, 10.453], [2.781, 6.693, 2.912], [7.398, 0.722, 10.394], [6.663, 9.432, 0.225]], "N": [[2.599, 2.777, 3.513], [10.258, 2.919, 2.027], [7.951, 3.662, 0.517], [8.344, 8.775, 0.923], [6.395, 2.035, 9.693], [5.293, 3.369, 0.995], [7.067, 10.082, 9.573], [7.541, 2.028, 2.544], [8.623, 4.134, 8.802], [5.414, 6.296, 0.781], [0.805, 7.918, 2.849], [0.599, 10.034, 4.839], [2.033, 0.174, 8.686], [1.98, 9.661, 0.419], [10.686, 10.093, 9.894], [4.808, 7.131, 8.745], [10.412, 1.57, 8.558], [0.787, 1.395, 0.157], [10.95, 6.108, 5.05], [5.21, 1.482, 3.154], [8.997, 1.156, 0.136], [4.551, 9.761, 8.139], [6.896, 8.456, 7.31], [4.983, 9.051, 0.937], [6.071, 4.71, 9.57], [10.638, 4.038, 10.388], [1.052, 1.408, 6.28], [2.993, 0.41, 1.878], [6.995, 7.549, 2.652], [2.05, 8.366, 8.941]], "O": [[6.618, 0.453, 7.362], [2.805, 6.246, 4.642], [8.792, 4.408, 5.688], [0.041, 7.697, 0.161], [3.148, 8.113, 6.601], [9.407, 9.481, 6.898], [1.589, 3.005, 8.389], [3.073, 0.4, 4.582], [5.119, 6.698, 6.001], [1.207, 5.302, 2.855], [9.117, 6.907, 6.641], [6.907, 5.774, 7.342], [2.859, 5.603, 7.154], [9.107, 7.893, 9.004], [3.516, 5.128, 10.201], [8.68, 6.094, 10.895], [3.529, 5.033, 2.34], [10.831, 4.829, 7.392], [0.231, 10.543, 2.233], [4.31, 7.533, 3.077], [6.554, 0.165, 0.967], [1.811, 3.633, 0.991], [4.047, 0.182, 10.387], [5.927, 4.452, 3.084], [9.389, 9.059, 3.519], [7.153, 10.231, 3.285], [9.508, 6.26, 2.649], [4.338, 1.534, 8.099], [6.435, 3.167, 7.278], [2.48, 7.045, 1.125]], "Si": [[0.28, 3.032, 0.704], [3.569, 8.318, 8.217], [6.049, 2.878, 2.534], [1.095, 1.5, 7.971], [10.354, 0.803, 10.139], [10.932, 6.323, 3.415], [8.983, 4.579, 10.43], [5.374, 7.676, 1.908], [5.984, 1.823, 8.071], [8.631, 8.22, 7.513], [5.922, 7.047, 7.414], [5.018, 4.92, 1.69], [8.01, 8.968, 2.648], [7.105, 4.415, 8.199], [2.207, 4.018, 2.509], [6.307, 9.888, 8.102], [1.271, 8.067, 1.118], [6.599, 0.595, 2.551], [3.464, 6.585, 6.048], [1.369, 0.207, 1.248], [3.714, 10.191, 0.754], [9.869, 5.47, 6.183], [3.472, 1.356, 3.268], [3.736, 0.139, 8.749], [4.896, 5.901, 10.012], [1.366, 9.75, 9.609], [8.816, 2.412, 1.39], [6.473, 3.442, 10.657], [0.041, 9.4, 3.403], [1.597, 0.311, 5.211]], "Sr": [[0.57, 8.162, 6.532], [3.287, 2.758, 10.216], [9.329, 0.724, 6.286], [7.213, 5.858, 4.683], [1.716, 3.995, 5.831], [1.426, 5.87, 9.483]]}}, "run_times": ["melt and quench on the learned potential PET-MAD-S 1.6 (with VASP's single points, to correct its pressure), 6 runs (99 to 102 atoms): 3,328 to 5,083 s each on 4 vCPUs (Intel Xeon).", "r²SCAN+rVV10 relaxation in VASP, 6 runs (99 to 102 atoms): 243 to 616 s each on 16 vCPUs (AMD EPYC, Intel Xeon).", "r²SCAN response to a field in VASP, 4 runs (99 to 102 atoms): 906 to 1,825 s each on 16 vCPUs (AMD EPYC, Intel Xeon).", "r²SCAN+rVV10 force constants in VASP, 4 runs (99 to 102 atoms): 517 to 710 s each on 16 vCPUs (AMD EPYC).", "r²SCAN+rVV10 elastic constants in VASP, 6 runs (99 to 102 atoms): 659 to 968 s each on 16 vCPUs (AMD EPYC, Intel Xeon).", "HSE06 levels in VASP, 4 runs (99 to 102 atoms): 120 to 142 s each on 16 vCPUs (AMD EPYC, Intel Xeon).", "r²SCAN optical spectrum in VASP, 4 runs (99 to 102 atoms): 522 to 853 s each on 16 vCPUs (AMD EPYC)."]}